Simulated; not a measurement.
{"formula": "C12H8AgN3O5", "space_group": "P-1", "property": "refractive index and optical absorption", "method": {"name": "r²SCAN+rVV10 by independent particles, moved to HSE06's gap, without excitons, local fields, phonons or spin–orbit coupling", "program": "dft", "known_error": "In our tests on 54 crystals with direct gaps over 1.2 eV, it missed the refractive index measured below the gap by 3% on average, while Abbe numbers were about a quarter too high, and absorption near the edge was often only half the measured."}, "notes": ["Local fields would lower the index and the absorption most for light polarised perpendicular to its chains.", "The onsets share the error of HSE06's gap. In our tests on 80 compounds of Cu or Ag, HSE06 missed the measured gap by 0.35 eV on average, and was usually too narrow.", "Coordinates of k are in the reciprocal axes of the conventional cell.", "The remaining notes are on the crystal's structure and ground state.", "r²SCAN+rVV10 puts Cu's and Ag's filled d levels too high, so such a compound's gap is typically 0.6 to 1.1 eV too narrow, and can close."], "values": {"refractive_index_at_long_wavelengths": 2.23, "electronic_permittivity": 5.34, "refractive_index_at_589_nm": 2.06, "refractive_index_at_589_nm_by_polarisation": {"at 49° from a": 2.66, "at 42° from a": 1.45, "at 40° from c": 2.08}, "birefringence_at_long_wavelengths": 1.408, "birefringence_at_589_nm": 1.21, "abbe_number": null, "onset_of_direct_absorption_at_1_per_μm_eV": 1.58, "onset_above_band_gap_eV": 0.01, "onset_of_direct_absorption_at_10_per_μm_eV": 1.63, "direct_absorption_at_589_nm_per_μm": 31, "efficiency_of_an_ideal_solar_cell_0.5_μm_thick_by_direct_absorption_percent": 30.6}, "structure": {"cell": {"a": 5.101, "b": 10.309, "c": 10.87, "alpha": 99.78, "beta": 99.72, "gamma": 91.99}, "sites": [["Ag", "2i", 0.1375, 0.1854, 0.4579], ["C", "2i", 0.0273, 0.4074, 0.2873], ["C", "2i", 0.0495, 0.397, 0.8105], ["C", "2i", 0.0745, 0.4866, 0.1989], ["C", "2i", 0.1614, 0.5532, 0.636], ["C", "2i", 0.2349, 0.3609, 0.7336], ["C", "2i", 0.2921, 0.4394, 0.6468], ["C", "2i", 0.3174, 0.8137, 0.9561], ["C", "2i", 0.3201, 0.2564, 0.2156], ["C", "2i", 0.3683, 0.8961, 0.8609], ["C", "2i", 0.3685, 0.3362, 0.1218], ["C", "2i", 0.4617, 0.6975, 0.9602], ["C", "2i", 0.4538, 0.1406, 0.2192], ["O", "2i", 0.1217, 0.9352, 0.3729], ["O", "2i", 0.1507, 0.8457, 0.0249], ["O", "2i", 0.2429, 0.4485, 0.1166], ["O", "2i", 0.2915, 0.7907, 0.4819], ["O", "2i", 0.4547, 0.097, 0.6087], ["N", "2i", 0.155, 0.2934, 0.2958], ["N", "2i", 0.2328, 0.0038, 0.8585], ["N", "2i", 0.3176, 0.8764, 0.4144], ["H", "2i", 0.0019, 0.337, 0.8777], ["H", "2i", 0.0926, 0.0251, 0.9137], ["H", "2i", 0.204, 0.6156, 0.57], ["H", "2i", 0.2399, 0.056, 0.7883], ["H", "2i", 0.3381, 0.2719, 0.7411], ["H", "2i", 0.4427, 0.4112, 0.5895], ["H", "2i", 0.418, 0.0801, 0.2878], ["H", "2i", 0.4271, 0.6347, 0.0269]], "relaxed_in": "r²SCAN+rVV10", "starting_structure": "a measured one from the Crystallography Open Database"}, "ground_state": {"method": "r²SCAN+rVV10", "program": "dft", "energy_above_hull_meV_per_atom": 387, "magnetic_order": "none"}, "notes_on_the_results": {"notes": ["Every transition is moved up by 0.48 eV, which makes the least direct gap 1.58 eV, as in HSE06. That is also its band gap.", "The transition across r²SCAN+rVV10's least direct gap, at the zone-boundary point k = (0.5, 0, 0), is weak: its Kane energy 2|p|²/m is 0.81 eV, as a mean over polarisations. The first transition at that point whose mean Kane energy is 1 eV or more lies 2.76 eV higher. But absorption is strong just above that gap, so the transition across the least direct gap doesn't describe the edge.", "Some polarisation reaches 1 per μm at 1.58 eV, and at 2.81 eV all of them do, a spread of 1.23 eV. The first polarisation lies at 42° from a and the last at 38° from c, 90° apart.", "Up to 9 eV, the mean ε₂, smoothed by 0.1 eV, has peaks of 7.2 at 2.0 eV, 3.9 at 2.7 eV, 4.9 at 4.9 eV and 2.8 at 6.2 eV.", "Light of 589 nm lies above the direct gap, so the index there is the real part of a complex one, which we haven't tested and which can change fast with the wavelength. The mean index doesn't rise from 656 nm to 486, where it is 2.65 and 2.08, so it has no Abbe number.", "The mean indices, the absorption, its onsets and the efficiency are from n and k averaged over the three principal polarisations, whose permittivities are the eigenvalues of the complex tensor. The electronic permittivity is the mean of those eigenvalues in the static limit, and so needn't be the mean index squared. At 589 nm the three polarisations have indices of 1.45, 2.08 and 2.67, and coefficients 4πk/λ of 11, 0.65 and 83 per μm. The onsets that are given for single polarisations are for linear ones, which needn't be these. Where the polarisations differ much, a real film or powder can be far from their mean, depending on its grains' size and orientation. Strong transitions at lower photon energies push at least one polarisation's ε₁ near or below zero there. Local fields and those transitions' lifetimes would move and weaken that resonance, so the values at this wavelength are only rough.", "Sunlight (AM1.5G) offers 26.3 mA/cm² above the band gap of 1.58 eV, of which a film 500 nm thick on a mirror, with no reflection at its front, absorbs 26.0. With only the radiative loss of a perfect absorber with that gap, a film's efficiency would be 30.6%."]}, "run_times": {"this_property": ["HSE06 single point with band energies (58 atoms, 30 k-points, bands at 8 k-points): 47 s on 32 vCPUs (AMD EPYC).", "r²SCAN+rVV10 single point with independent-particle optics (58 atoms, 36 k-points, 18-point k-mesh for the optics, 257 bands, k·p interpolation between the k-points): 46 s on 16 vCPUs (AMD EPYC).", "r²SCAN+rVV10 single point with independent-particle optics (58 atoms, 36 k-points, 1 k-point for the optics, 69 empty bands): 39 s on 16 vCPUs (AMD EPYC).", "Together these used 48 vCPU-minutes."]}}